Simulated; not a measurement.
{"step": "CCHCHCHCC* → CCHCHCHC* + C*", "face": "Ir(211)", "about": "Part of a network of reactions for the thermal atomic layer deposition of Ir on itself. The slab was cut from the crystal at rev-vdW-DF2's lattice (a = 3.859 Å), and is 8.5 Å thick, with its lowest 50% of atoms held. It has (111) terraces three atoms wide, between (100) steps. In rev-vdW-DF2's tests of this slab with Cl, CO and an adatom, a finer k-mesh than the energies' moved an energy of adsorption by up to 0.008 eV (0.4%), a wider cell (where the site was the same) by 0.009 eV (0.5%), and more held layers by 0.02 eV (1.2%), where the percentages are of those energies' mean size.", "method": "Plane-wave PAW DFT in our DFT code. rev-vdW-DF2 made the structures and vibrations, from starts that learned potentials proposed, and r²SCAN+rVV10, optB88-vdW and RPBE are single points on those structures. optB88-vdW is close kin to rev-vdW-DF2, so their agreement shows little, and RPBE has no dispersion, so it binds large fragments too weakly. A star marks what is adsorbed. Each fragment is alone in its cell on a clean face, where a film that grows is crowded and rough. Energies are electronic, with no zero-point energy unless they say so. The slab is Ir72, with its lowest 36 atoms held, in a cell of 1.09 nm² by 27.5 Å, with a dipole correction. Its k-mesh is 2×2 shifted for structures and 3×3 shifted for energies, which are extrapolated from a Gaussian smearing of 0.2 eV. Each energy had a search for lower electronic states. rev-vdW-DF2's also tested for a magnet, and the other methods have spin only where it found one. Wavenumbers are with the slab held still, so by the reduced mass the stretch of a bond to one of its atoms is too low, by up to about half where that atom is much the lighter. Reactants and products are each at their lowest found, and apart, from runs that aren't among those timed here. Atoms count as bonded within 1.22 times the sum of their covalent radii plus 0.1 Å, and hollows of different stacking aren't told apart.", "search": "The learned potential PET-MAD began 18 scans and 40 guesses with the bonds half made, and refined the lowest, which it also tried at 24 other places. Another learned potential climbed from 32 copies of the lowest tops. DFT tried 3 of the lowest paths, and a lower one may exist. Moves between sites and conformers are taken to be faster than the step. One calculator jumped between all these structures, which is the likely cause of any warning on its trajectory's energy.", "known_errors": ["Against 15 barriers of small molecules on Ru, Rh, Ir and NiAl, derived from measurements (three are those of functionals that match molecular beams, one of them RPBE), the mean absolute error was 0.41 eV (46% of the mean size) in rev-vdW-DF2, 0.50 (55%) in r²SCAN+rVV10, 0.35 (39%) in optB88-vdW and 0.16 (18%) in RPBE. On average rev-vdW-DF2 put the 7 from the gas 0.56 eV (77%) too low, the 5 splittings on the surface 0.29 eV (31%) too low and the 3 recombinations 0.28 eV (22%) too high. In rev-vdW-DF2, 29 differences between them of over 0.2 eV (0.87 on average) were 58% off, and 86% had the right sign. So rev-vdW-DF2 missed our pass mark (0.2 eV and 25%, with differences under 50% off and 85% right in sign). RPBE met it. Trends between faces are barely tested. No measured case had a halogen, a precursor or a large ligand, or was on Mo or a silicide.", "A random 162 steps were searched again on PET-MAD alone, about three times as hard and from another seed. In rev-vdW-DF2 its top was over 0.1 eV lower (about 14% of a typical barrier) in 24, and that much higher in 11. Only 10 of the lower ones were converged saddles that lead to the products, and those were at most 0.5 eV lower.", "As a test of the program alone, VASP made r²SCAN+rVV10 single points on the same structures for 1099 steps of smaller fragments without spin. Its barriers differed from our DFT code's by a mean 0.004 eV (0.6% of their mean size), and by at most 0.03."], "outcome": "The top is a saddle that was converged on DFT's forces, with a negative curvature along its mode. DFT relaxations from its two sides gave the structures before and after it. Those could stop at 0.05 eV/Å, so either may be a shelf and no true minimum.", "top_above_the_reactants_eV": {"rev-vdW-DF2": 0.95, "r²SCAN+rVV10": 1.05, "optB88-vdW": 0.74, "RPBE": 0.5, "range": "0.55 eV, 68% of their mean size (0.31 eV without RPBE)"}, "reaction_energy_eV": {"rev-vdW-DF2": -0.17, "r²SCAN+rVV10": -0.2, "optB88-vdW": -0.22, "RPBE": -0.15, "range": "0.07 eV, 38% of their mean size (0.05 eV without RPBE)", "signs": "agree"}, "rates": {"about": "By transition-state theory, at kT/h over the highest in free energy of the top and the two sides, with no tunnelling, diffusion or count of equivalent paths. Where two fragments meet, a constant is per site, and is to be multiplied by both coverages. The adsorbate's atoms vibrate harmonically on a rigid slab, with imaginary modes and those under 50 cm⁻¹ raised to that, which understates the entropy of what is loosely bound.", "°C": [200, 300, 400], "forward": {"rev-vdW-DF2_zero_point_change_to_the_top_eV": -0.05, "rev-vdW-DF2_prefactor_over_the_top_at_300_°C_per_s": "5.3e+13", "log10_rate_constant_per_s": {"rev-vdW-DF2": [4.1, 5.8, 7.1], "r²SCAN+rVV10": [3.0, 4.9, 6.3], "optB88-vdW": [6.4, 7.7, 8.7], "RPBE": [8.9, 9.8, 10.5], "range": [5.9, 4.9, 4.2], "range_without_RPBE": [3.4, 2.8, 2.4]}}, "backward": {"rev-vdW-DF2_zero_point_change_to_the_top_eV": -0.01, "rev-vdW-DF2_prefactor_over_the_top_at_300_°C_per_s": "5.2e+13", "log10_rate_constant_per_s": {"rev-vdW-DF2": [1.8, 4.0, 5.5], "r²SCAN+rVV10": [0.5, 2.8, 4.5], "optB88-vdW": [3.6, 5.4, 6.7], "RPBE": [6.9, 8.2, 9.0], "range": [6.4, 5.4, 4.5], "range_without_RPBE": [3.1, 2.6, 2.2]}}}, "in_rev-vdW-DF2": {"apart": {"CCHCHCHCC*": "C to 3 Ir (×2); C to 2 Ir; C to 1 Ir (×3)", "C*": "C to 3 Ir", "CCHCHCHC*": "C to 3 Ir (×2); C to 1 Ir (×2)"}, "along_the_path": {"before": {"eV_against_the_top_on_the_structures_mesh": -0.78, "parting_C1–C2_Å": 1.46, "bonded": "C to 3 Ir; C to 2 Ir (×2)"}, "top": {"eV_against_the_top_on_the_structures_mesh": 0.0, "parting_C1–C2_Å": 2.07, "bonded": "C to 3 Ir; C to 2 Ir (×2)"}, "after": {"eV_against_the_top_on_the_structures_mesh": -0.28, "parting_C1–C2_Å": 3.28, "bonded": "C to 3 Ir; C to 2 Ir (×2)"}}, "at_the_top": {"bonds_to_the_slab_Å": {"C1–Ir(s)": [1.95, 1.98, 2.0], "C2–Ir(s)": [2.0, 2.0], "C9–Ir(s)": [1.96, 1.98]}, "own_bonds_Å": {"C2–C3": 1.41, "C3–H4": 1.09, "C3–C5": 1.4, "C5–H6": 1.09, "C5–C7": 1.41, "C7–H8": 1.09, "C7–C9": 1.39}, "bader_charge_e": -0.83, "bader_charges_e": {"C1": -0.41, "C2": -0.29, "C3": 0.03, "H4": 0.06, "C5": 0.01, "H6": 0.04, "C7": 0.01, "H8": 0.06, "C9": -0.33}, "work_function_eV": {"clean": 5.53, "with_it": 4.9}, "d_band_centre_of_the_bonded_atoms_when_clean_eV": -2.07, "largest_move_of_a_slab_atom_Å": 0.16, "wavenumbers_cm-1": "326i 55 161 200 327 381 449 478 485 508 522 559 614 702 828 840 939 1006 1158 1190 1234 1328 1440 1474 3044 3053 3079", "structure_Å": "C1 0.00 0.00 0.02; C2 -1.08 -1.31 1.20; C3 -0.78 -0.70 2.43; H4 0.21 -0.87 2.87; C5 -1.67 0.15 3.10; H6 -1.33 0.58 4.05; C7 -2.94 0.54 2.64; H8 -3.50 1.26 3.24; C9 -3.49 0.11 1.44; Ir(s) -1.36 0.59 -1.32; Ir(s) 0.83 -1.21 -1.31; Ir(s) 1.16 1.46 -0.57; Ir(s) -0.68 -2.92 0.08; Ir(s) -2.77 -1.19 0.14; Ir(s) -4.86 0.51 0.09"}}, "run_times": ["a search for a fragment's poses with the learned potential PET-MAD (81 atoms): 567 s on 16 vCPUs (AMD EPYC).", "a search for a step's saddles with the learned potential PET-MAD (81 atoms): 677 s on 16 vCPUs (Intel Xeon).", "rev-vdW-DF2 search for a saddle and its ends in our DFT code, with the learned potential PET-MAD choosing the steps, 2 runs (81 atoms): 710 to 755 s each on 16 vCPUs (AMD EPYC, Intel Xeon).", "rev-vdW-DF2 relaxation of a slab in our DFT code (72 atoms): 37 s on 16 vCPUs (AMD EPYC).", "rev-vdW-DF2 single point on a slab in our DFT code, with a search for lower electronic states, 3 runs (72 to 81 atoms): 43 to 546 s each on 16 vCPUs (AMD EPYC).", "r²SCAN+rVV10 single point on a slab in our DFT code, with a search for lower electronic states, 2 runs (72 to 81 atoms): 293 to 302 s each on 16 vCPUs (AMD EPYC, Intel Xeon).", "optB88-vdW single point on a slab in our DFT code, with a search for lower electronic states, 2 runs (72 to 81 atoms): 74 to 76 s each on 16 vCPUs (AMD EPYC).", "RPBE single point on a slab in our DFT code, with a search for lower electronic states, 2 runs (72 to 81 atoms): 53 to 63 s each on 16 vCPUs (AMD EPYC, Intel Xeon).", "searches for saddles and their ends with a learned potential, and not DFT (81 atoms): 39 s on one shared H100.", "rev-vdW-DF2 force constants of an adsorbate by finite differences in our DFT code, 2 runs (81 atoms): 463 to 617 s each on 16 vCPUs (AMD EPYC)."]}